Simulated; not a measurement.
{"formula": "K3Mn2O8", "space_group": "R-3m", "property": "magnetic ordering temperature, exchange couplings and magnons", "method": {"name": "r²SCAN linear response, with a classical Monte Carlo", "program": "The DFT code and UppASD 6.0.2"}, "notes": ["These values belong to the calculated collinear order, which may well not be the real one, and another order would have others.", "The spins are turned slightly, with all the electrons free to relax, and the energy is mapped on E = −Σ J e·e over pairs of unit vectors, so a positive J favours parallel spins.", "The response leaves out the U with which the crystal was relaxed.", "The Curie–Weiss temperature is much rougher than an ordering temperature, and can have the wrong sign where couplings compete.", "A coupling's neighbours are the number of such pairs that an atom of its first site has, on average.", "The remaining notes are on the crystal's structure and ground state.", "r²SCAN+U can choose the wrong magnetic order, or give one to a crystal that really has none."], "caution": "Some of these results are doubtful; see the notes after them.", "structure": {"cell": {"a": 5.724, "c": 21.168}, "sites": [["K", "3a", 0, 0, 0], ["K", "6c", 0, 0, 0.2036], ["Mn", "6c", 0, 0, 0.4077], ["O", "6c", 0, 0, 0.3316], ["O", "18h", 0.1536, 0.8464, 0.5663]], "relaxed_in": "r²SCAN+U (U = 1.7 eV on Mn)", "starting_structure": "a calculated one from the Materials Project"}, "values": {"curie_temperature_K": 63, "mean_field_temperature_K": 112, "curie_weiss_temperature_K": 112, "model_keeps_the_order": true, "magnon_bandwidth_meV": 197, "spin_wave_stiffness_meV_Å2": 323, "exchange_stiffness_pJ_per_m": 0.65, "mean_spins_with_what_they_induce_μB": {"Mn": 0.5}, "chief_couplings": [{"pair": "Mn–Mn", "distance_Å": 3.91, "neighbours": 1, "J_meV": 16.7}, {"pair": "Mn–Mn", "distance_Å": 4.56, "neighbours": 1, "J_meV": 2.4}, {"pair": "Mn–Mn", "distance_Å": 4.56, "neighbours": 2, "J_meV": 1.3}, {"pair": "Mn–Mn", "distance_Å": 5.72, "neighbours": 4, "J_meV": 1.1}, {"pair": "Mn–Mn", "distance_Å": 5.72, "neighbours": 2, "J_meV": 0.8}, {"pair": "Mn–Mn", "distance_Å": 6.93, "neighbours": 4, "J_meV": 0.17}, {"pair": "Mn–Mn", "distance_Å": 6.93, "neighbours": 2, "J_meV": 0.09}]}, "ground_state": {"method": "r²SCAN+U", "program": "dft", "energy_above_hull_meV_per_atom": 41, "magnetic_order": "ferromagnetic", "kind_of_order_is_decided_in_this_method": false}, "notes_on_the_results": {"notes": ["An oxide or a halide without a gap is often a false metal, whose couplings can be far from the real crystal's.", "In this calculation it is a metal.", "All of one atom's couplings add up to: Mn +28.8 meV. The model fades them out between 12 and 24 Å, and each sum is of the faded ones, though the chief couplings are given whole.", "In the model this order is stable against every small turn, so no spiral, canting or other order lies lower.", "Moments this small change their size as they turn, which the model leaves out, so the temperatures may be wrong by a factor of two or more.", "The magnons are from linear spin-wave theory without anisotropy. Their stiffness is the geometric mean of three principal values that run from 260 to 420 meV Å². The higher magnons would be broadened by the electrons' spin flips. The model holds these small moments at a fixed size, so its magnons may be far off.", "The response is on a k-mesh of 486 points, with a smearing of 0.1 eV.", "A metal's distant couplings converge slowly. In our test on 142 metals of up to 16 atoms, by the force theorem, a k-mesh 1.5 times as fine, with the couplings faded out by 36 Å, changed the mean-field temperature by a median 1%. It changed those stiffnesses and magnon speeds that we would give as values by a median 3%, and one in ten by over 14%, and it reversed the order's stability against small turns in 9 of the metals.", "The remaining notes are on the crystal's structure and ground state.", "The magnetic order is undecided, since the lowest states are too close to rank with confidence.", "In its magnetic order, a distortion strains the crystal by up to 0.2%, which is averaged out in the structure that is given.", "The crystal comes out as a metal with its U, which suits insulators: a U favours moments, and an order of charges or orbitals that would open a gap can be missed."]}, "run_times": {"this_property": ["r²SCAN single point (13 atoms, 75 k-points, spin-polarised, light settings): 16 s on 4 vCPUs (AMD EPYC).", "r²SCAN single point with exchange couplings (13 atoms, 486 k-points, spin-polarised): 3.8 min on 8 vCPUs (Intel Xeon).", "UppASD, classical Heisenberg Monte Carlo temperature scan with the model's ground state and spin waves (2 spins and 562 couplings per cell, supercells of some thousands of spins): 94 s on 2 vCPUs (AMD EPYC).", "Together these used 34 vCPU-minutes."]}}